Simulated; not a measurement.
{"formula": "Dy2O3", "space_group": "C2/m", "property": "Seebeck coefficient against doping and temperature", "of": {"carriers": "electrons"}, "method": {"name": "Boltzmann equation at a constant relaxation time, on HSE06's bands without spin–orbit coupling, as our own script fitted them to its levels and r²SCAN's", "program": "Our DFT code and BoltzTraP2 26.3.1", "known_error": "In our only tests with gaps over 1 eV in r²SCAN, on three oxides and TiCoSb, whose gaps reach 2.2 eV, it fell short of all 14 measured coefficients, typically by a third. Those tests were with spin–orbit coupling."}, "notes": ["BoltzTraP2 interpolated the bands from 233 k-points that symmetry leaves distinct, and misses further points near the edges by about 3 meV.", "Each mass is that of one parabolic band with as many electrons and the same conductivity or Seebeck coefficient.", "The values without an axis are for grains of all orientations side by side. In so low a symmetry the axes are the conductivity's principal ones, which are found anew at each doping and temperature.", "While one sign of carrier conducts, the coefficient depends on how the relaxation time changes with energy, and not on its length. The second set of values has scattering in proportion to the density of states, which in doped crystals missed measurements by more, nearly always falling short, and sometimes had the wrong sign.", "The highest power factor is sought among the dopings of 10¹⁷ to 10²¹ per cm³ that give the coefficient the carriers' own sign, and leave the Fermi level within 0.5 eV of the gap.", "Doping only moves the Fermi level in the static crystal's bands, which is crude at 10²¹ per cm³. Phonon drag and polarons are left out, and whether the crystal can be so doped or so heated isn't calculated.", "The remaining notes are on the crystal's structure and ground state.", "Dy is calculated as trivalent, with its 4f electrons held in the core, so their moment and levels are left out. Its PAW file is pslibrary's, regenerated with an added f projector that was set by agreement with VASP.", "The gap in r²SCAN is usually too narrow, but the 4f levels that are left out, above all Pr's and Tb's, can really lie inside a wide gap, and make the real one narrower still."], "caution": "Some of these results are doubtful; see the notes after them.", "structure": {"cell": {"a": 13.91, "b": 3.486, "c": 8.596, "beta": 100.07}, "sites": [["Dy", "4i", 0.135, 0, 0.487], ["Dy", "4i", 0.1907, 0, 0.1373], ["Dy", "4i", 0.4669, 0, 0.1869], ["O", "2a", 0, 0, 0], ["O", "4i", 0.0287, 0, 0.6564], ["O", "4i", 0.2941, 0, 0.3764], ["O", "4i", 0.3251, 0, 0.0299], ["O", "4i", 0.3721, 0, 0.7175]], "relaxed_in": "r²SCAN", "starting_structure": "a calculated one from the Open Quantum Materials Database"}, "values": {"net_doping_per_cm3": [1e+18, 1e+19, 1e+20, 1e+21], "seebeck_coefficient_microvolt_per_K": {"300 K": [-491, -296, -124, -40], "600 K": [-589, -392, -205, -76], "900 K": [-652, -454, -262, -106]}, "seebeck_coefficient_with_scattering_by_density_of_states_microvolt_per_K": {"300 K": [-435, -242, -78, 2], "600 K": [-523, -326, -140, -18], "900 K": [-578, -381, -189, -46]}, "seebeck_coefficient_by_axis_microvolt_per_K": {"best conducting": {"300 K": [-492, -297, -125, -32], "600 K": [-588, -391, -203, -66], "900 K": [-645, -447, -254, -97]}, "second": {"300 K": [-487, -291, -118, -46], "600 K": [-583, -386, -200, -80], "900 K": [-652, -455, -265, -122]}, "third": {"300 K": [-496, -300, -129, -46], "600 K": [-600, -402, -216, -86], "900 K": [-663, -465, -273, -104]}}, "conductivity_over_relaxation_time_1e18_per_ohm_m_s": {"300 K": [0.028, 0.28, 2.6, 17], "600 K": [0.024, 0.24, 2.3, 16], "900 K": [0.02, 0.2, 1.9, 15]}, "conductivity_over_relaxation_time_by_axis_1e18_per_ohm_m_s": {"best conducting": {"300 K": [0.039, 0.38, 3.6, 23], "600 K": [0.033, 0.33, 3.2, 21], "900 K": [0.028, 0.28, 2.6, 19]}, "second": {"300 K": [0.025, 0.25, 2.3, 14], "600 K": [0.021, 0.21, 1.9, 14], "900 K": [0.017, 0.17, 1.6, 13]}, "third": {"300 K": [0.019, 0.19, 1.9, 13], "600 K": [0.018, 0.18, 1.7, 13], "900 K": [0.016, 0.16, 1.5, 12]}}, "fermi_level_above_the_conduction_band_bottom_eV": {"300 K": [-0.08, -0.02, 0.07, 0.27], "600 K": [-0.23, -0.11, 0.03, 0.25], "900 K": [-0.4, -0.22, -0.03, 0.23]}, "conductivity_mass_in_electron_masses": {"300 K": [1.0, 1.0, 1.1, 1.7], "600 K": [1.2, 1.2, 1.2, 1.8], "900 K": [1.4, 1.4, 1.4, 1.9]}, "seebeck_mass_in_electron_masses": {"300 K": [0.98, 0.99, 1.0, 1.3], "600 K": [1.1, 1.1, 1.1, 1.3], "900 K": [1.1, 1.1, 1.2, 1.3]}, "highest_power_factor_over_relaxation_time_1e10_W_per_m_K2_s": {"300 K": 4.0, "600 K": 11, "900 K": 18}, "doping_at_that_power_factor_per_cm3": {"300 K": 8e+19, "600 K": 3e+20, "900 K": 5e+20}, "seebeck_coefficient_at_that_power_factor_microvolt_per_K": {"300 K": -138, "600 K": -138, "900 K": -149}, "gap_of_these_bands_eV": 5.56}, "ground_state": {"method": "r²SCAN", "program": "our DFT code", "energy_above_hull_meV_per_atom": 27, "magnetic_order_without_4f_moments": "none"}, "notes_on_the_results": {"notes": ["The bands are r²SCAN's, corrected by a fit to HSE06's own levels at 60 k-points. Near the edges the fit misses a point that is left out of it by about 6 meV, on average.", "The bands have a gap of 5.56 eV, against a gap of 4.56 eV in r²SCAN. The 4f electrons of Dy are held in the core. That leaves out their moments, which would scatter the carriers, and their levels, which may lie in the gap and trap them.", "Within 0.3 eV of their bottom, the conduction bands have minima at the zone-boundary point k = (1, 0, 0) (one valley). Here k is in the reciprocal axes of the conventional cell. Near the valence band's top the fit misses one of HSE06's own levels by 25 meV. Valleys with a barrier of under 15 meV between them count as one.", "These bands leave out spin–orbit coupling, which our DFT code can't give with the PAW files that we made to hold 4f in the core. It would change the coefficient wherever it splits or moves a band's edge. In VASP's r²SCAN, the bands have a gap of 4.56 eV with it, and a gap of 4.58 eV without.", "The remaining notes are on the crystal's structure and ground state.", "The crystal lies 27 meV per atom above another structure of this formula, one from the Materials Project in space group Ia-3."]}, "run_times": {"this_property": ["Our DFT code, r²SCAN single point with band energies, 2 runs (15 atoms, 60 k-points): 6 s (bands at 64 k-points) and 14 s (bands at 195 k-points) on 16 vCPUs (AMD EPYC).", "Our DFT code, r²SCAN single point with band energies, 3 runs (15 atoms, 60 k-points): from 8 s to 10 s (both of those: bands at 14 k-points) on 4 vCPUs (AMD EPYC), summing to 27 s.", "Gaussian-process model of a hybrid's correction to the bands, 3 runs: 3 to 4 s each on 4 vCPUs (AMD EPYC), summing to 10 s.", "Our DFT code, HSE06 single point with band energies, 2 runs (15 atoms, 36 k-points, light settings): 4.6 min (bands at 20 k-points) and 5.5 min (bands at 27 k-points) on 16 vCPUs (AMD EPYC).", "BoltzTraP2, band interpolation and Boltzmann transport (15 atoms, 14 bands, 233 irreducible k-points): 11 s on 4 vCPUs (AMD EPYC).", "BoltzTraP2, band interpolation and search for valleys (15 atoms, 14 bands, 233 irreducible k-points): 5 s on 4 vCPUs (AMD EPYC).", "Together these used 2.9 vCPU-hours."]}}